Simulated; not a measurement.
{"formula": "BaAl4O7", "space_group": "Pmn2_1", "property": "point defect", "of": {"defect": "O vacancy", "site": ["O", "4b", 0.1324, 0.735, 0.8288]}, "method": {"name": "DD-RSH-CAM supercell at one k-point, with the atoms held where r²SCAN left them after a search in PBEsol, and corrected for its size", "program": "VASP 6.6.1, with our DFT code for the band gap and the permittivities, and pydefect 0.10.1 for the correction", "known_error": "Seven anion vacancies' levels were 0.2 eV from measured ones on average."}, "notes": ["Only the nearest neighbours are listed, so longer bonds may be left out.", "In our tests on nine oxides of Zn, Cd or main-group metals, DD-RSH-CAM's gap was always wider than the measured one, by 0.7 eV on average. So this gap may be too wide, and levels may lie nearer one edge or both than is given.", "The remaining notes are on the crystal's structure and ground state.", "The gap in r²SCAN is typically 20 to 30% too narrow, by our tests."], "caution": "Some of these results are doubtful; see the notes after them.", "structure": {"cell": {"a": 12.823, "b": 5.151, "c": 4.902}, "sites": [["Ba", "2a", 0, 0.1774, 0], ["Al", "4b", 0.1188, 0.6794, 0.4802], ["Al", "4b", 0.2495, 0.1781, 0.4708], ["O", "2a", 0, 0.7966, 0.3668], ["O", "4b", 0.1324, 0.735, 0.8288], ["O", "4b", 0.1365, 0.3515, 0.4076], ["O", "4b", 0.2232, 0.8641, 0.3259]], "relaxed_in": "r²SCAN", "starting_structure": "a calculated one from the Alexandria database"}, "values": {"host_band_gap_eV": 8.38, "stable_charges": [2, 0], "further_charges_may_be_stable": true, "transition_levels": [{"charges": "+2/0", "above_valence_band_eV": 5.62, "below_conduction_band_eV": 2.76}]}, "ground_state": {"method": "r²SCAN", "program": "our DFT code", "energy_above_hull_meV_per_atom": 38, "magnetic_order": "none"}, "notes_on_the_results": {"notes": ["Charges from +2 to 0 were calculated, in a supercell of 96 atoms whose images lie 10.3 Å apart. There, at one mean-value k-point, away from Γ, VASP relaxed ten defect structures with PBEsol, and then, with r²SCAN, the best at each charge that the defect held. A relaxation stops, often at its first step in the second functional, once it is predicted to gain under 4 meV more in the first or 8 meV in the second, and that gain is counted. One that runs out of steps may have up to 50 meV left. The size correction (after Kumagai and Oba) uses a static permittivity of 9.0 to 12.8 by axis. Of three sites it is on the one that is lowest at a charge of +2, by 0.62 and 1.58 eV in PBEsol. Its other charges were started only there, and on another site its levels may differ. Of the four sites that O has, only three were calculated.", "VASP then ran DD-RSH-CAM on three of the defect's structures and on the perfect cell, with the atoms held. Those are the states that were stable in r²SCAN or might become so, and the hybrid hasn't tested any other charge. The valence-band top is the perfect cell's highest level, moved by r²SCAN's step from its k-point to the true top, and the gap of 8.4 eV is DD-RSH-CAM's by our DFT code. DD-RSH-CAM's share of exact exchange falls from 100% at short range to 36% at long range, which is the inverse of the crystal's electronic permittivity, and is half way between at 0.4 Å.", "As the Fermi level rises through the gap, the defect's charge goes from +2 to 0. (+2/0) lies 5.62 eV above the valence-band top and 2.76 eV below the conduction-band bottom. It takes more than one electron at once (negative U), and there the charge +1 lies 0.80 eV higher. No negative state was found to be stable in the gap.", "Counting from the valence-band top, the study from r²SCAN's energies, in HSE06's gap of 6.1 eV, has (+2/0) at 3.87 eV. That puts (+2/0) 2.19 eV below HSE06's conduction-band bottom.", "At a charge of +2, one Al atom nearby moves 1.1 Å away from the site, and then has 4 O at 1.70 to 1.90 Å, while one other Al atom moves 0.8 Å away from the site. At a charge of 0, its 2 nearest Al (at first 1.73 Å away) move about 0.15 Å inwards.", "No run was made at a negative charge, since the search stops where PBEsol shows no level of the defect's own for more electrons, so such a state isn't ruled out.", "The remaining notes are on the crystal's structure and ground state.", "Another structure of this formula, one built by analogy with a form of SrAl₄O₇, in space group C2/c, lies 21 meV per atom below the crystal."]}, "run_times": {"this_property": ["Our DFT code, r²SCAN DFPT permittivity and Born charges with their ground state (24 atoms, 32 k-points, further k-points of its own for the field's response): 19 s on 16 vCPUs (AMD EPYC).", "Our DFT code, RPA@r²SCAN dielectric matrix at one q-point with its ground state (24 atoms, 4 k-points, 1,351 empty bands, 150 eV screening cutoff): 1.8 min on 16 vCPUs (Intel Xeon).", "Our DFT code, DD-RSH-CAM single point (24 atoms, 18 k-points): 69 s on 16 vCPUs (Intel Xeon).", "Our DFT code, r²SCAN single point (24 atoms, 32 k-points): 23 s on 4 vCPUs (AMD EPYC).", "Our DFT code, HSE06 single point (24 atoms, 18 k-points): 61 s on 16 vCPUs (AMD EPYC).", "Our DFT code, r²SCAN single point with band energies (24 atoms, 64 k-points, bands at 4 k-points): 34 s on 4 vCPUs (AMD EPYC).", "Our DFT code, r²SCAN DFPT Γ-point phonons, permittivity and Born charges with their ground state (24 atoms, 32 k-points, further k-points of its own for the field's response): 64 s on 16 vCPUs (AMD EPYC).", "pydefect, finite-size charge corrections, 10 runs: 2 to 4 s each on 4 vCPUs, summing to 26 s.", "Its runs, timed or not, include those on the perfect crystal, and the semilocal search for the defect's structures."]}}